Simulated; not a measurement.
{"material": "amorphous SiO₂/largely crystalline HfO₂ with an oxide layer of 50% Dy and 50% Ga", "family": "dipole layers between amorphous silica and largely crystalline hafnia", "design": {"dopant": "Ga", "codopant": "Dy", "share": 50}, "added_cations_1e14_per_cm2": {"Dy": 3.63, "Ga": 3.63}, "method": "Learned potentials made this structure. NEP89 quenched the two films, and PET-MAD relaxed them, and then, with every mass set to 25 u, melted the middle of the stack at 5000 K, held it at 3200 K for 4.5 ps, cooled it to 1400 K in 9 ps and then to 100 K, and relaxed it. r²SCAN in our DFT code at 500 eV (PAW, Γ point, dipole correction) then relaxed it for up to 12 steps, towards 0.12 eV/Å. Atoms tagged 0 stayed where the potentials put them, and those tagged 2 moved as one body. The undoped stacks' and crystalline oxides' values were calculated beforehand in our DFT code, with the same PAW files. A threshold shift is the vacuum step of a blank, which is the same stack with a layer of HfO₂, less this stack's. The learned potential is poor for open 4f shells, so it melted Y in place of Dy, and only the DFT relaxation tells the two apart. There Dy is trivalent, with its 4f electrons held in the core, so their levels are left out of the gap.", "check_against_measurements": "This method missed its check: for six elements, differences between mean shifts were 0.32 V off, where 0.25 was allowed and predicting no change gives 0.44. That supports a large change's direction, and not its size. The other quantities are unchecked. Measured with Dy alone, in other stacks: about −0.25 V from a 1 nm cap, of which an unknown share reached the interface (Van Elshocht et al., Journal of Vacuum Science and Technology B 27, 209, 2009). No measured shift was compared for Ga.", "limits": "There is no silicon channel, gate metal or fixed charge, and the layer was put at the interface by hand. The potentials have no explicit long-range electrostatics. PET-MAD's energies favour large dipoles more than r²SCAN's do, so it probably exaggerates differences between layers. The slab's free faces can set its gap. The melt's height is fixed by an assumed volume for each oxide, which the added thickness mostly repeats.", "note": "This is one small glass. Its step scatters from glass to glass by 0.6 to 1.2 V, depending on the layer, so only the mean of many is a prediction. A state's shares are as our DFT code divides it among the atoms, and another division would give other shares.", "caution": "Some of these results are doubtful; see the notes after them.", "zero_of_the_shifts": "The blank only adds HfO₂ to HfO₂, which should shift nothing, yet its vacuum step lies 0.26 ± 0.05 V from that of the stack with no layer, for an unknown cause. So the zero of these shifts is unsure by about that much, and those from the blank were mostly more negative than the measured ones. This layer's mean shift is negative from the blank and positive from the stack with no layer, so the calculation doesn't show which way it moves a threshold.", "threshold_shift_of_all_cells_V": {"mean": -0.204, "standard_error": 0.069, "cells": 127, "mean_from_the_stack_with_no_layer": 0.061}, "r2SCAN": {"vacuum_step_hafnia_less_silica_eV": -0.573, "slab_gap_eV": 3.357, "highest_filled_state_shares": {"O": 0.95, "Si": 0.0, "Hf": 0.05, "Dy": 0.0, "Ga": 0.0}, "lowest_empty_state_shares": {"O": 0.55, "Si": 0.08, "Hf": 0.0, "Dy": 0.02, "Ga": 0.35}, "threshold_shift_V": -1.252, "largest_force_left_eV_per_angstrom": 0.139, "dopants": {"Dy": {"effective_coordination_number": 5.31, "oxygen_bond_angstrom": 2.267, "share_of_its_oxygens_on_Si": 0.42, "share_of_its_oxygens_on_Hf": 0.53}, "Ga": {"effective_coordination_number": 3.72, "oxygen_bond_angstrom": 1.841, "share_of_its_oxygens_on_Si": 0.43, "share_of_its_oxygens_on_Hf": 0.43}}, "Si_O_Si_bridges": 41, "oxygens_on_one_Si": 15, "O_O_bonds": 0}, "structure_from_the_learned_potentials": {"cell_angstrom": [10.5, 10.5, 29.0], "elements": "O Si O O O O O O Si Si O O O Si O O O Si O O Si O O O Si Si O Si Si Si Si O O O O O O Si Si O Si O Si O O O O O Si Si O O O Si O O O Si O O Si O Si O O Si Si O O O O O Hf O O O Hf O O O O O O O O O Hf O Hf O O O O O O O Hf O O O O O Hf O Hf O O O Hf O Hf Hf Hf O O O Hf O Hf Hf O O O Hf Hf O Hf O Hf O O Hf O O O Hf O Hf Hf Hf O Hf O O Dy O O Dy Ga O Dy Dy O O O O O Ga O O O Ga Ga O", "tags": "11000011000111110101000110110001100010001001010111000100100101010110100021211122221122221212212211122111121222221212111121122122212211111212211111111111111111111111", "positions_angstrom": [[2.081, 4.579, 14.53], [0.751, 1.2, 9.351], [7.84, 9.416, 5.738], [8.157, 5.403, 7.527], [1.144, 0.239, 5.985], [3.814, 4.537, 5.725], [5.988, 8.949, 10.506], [6.693, 0.924, 9.793], [5.002, 1.686, 6.26], [2.759, 5.348, 6.688], [5.724, 2.92, 5.514], [6.027, 2.227, 12.742], [4.206, 0.177, 9.715], [3.086, 10.459, 10.904], [7.685, 6.63, 11.535], [5.217, 7.169, 12.246], [7.448, 3.324, 9.036], [0.908, 5.776, 14.548], [1.737, 1.59, 8.107], [1.827, 0.08, 14.468], [8.158, 5.497, 5.9], [0.932, 2.723, 5.787], [3.029, 6.828, 6.106], [9.381, 5.14, 9.809], [9.389, 5.527, 17.035], [9.995, 9.21, 8.79], [9.752, 8.398, 10.187], [3.485, 3.801, 14.125], [6.322, 9.556, 6.304], [4.019, 7.942, 6.722], [8.679, 4.283, 8.578], [5.516, 5.82, 9.978], [1.674, 6.986, 15.27], [1.177, 5.092, 6.587], [6.14, 9.698, 7.922], [0.122, 8.522, 5.742], [3.356, 2.194, 14.499], [4.744, 5.787, 8.584], [5.435, 4.437, 5.969], [9.903, 0.354, 8.84], [6.126, 6.131, 11.435], [5.652, 0.36, 5.644], [0.051, 3.935, 6.365], [6.175, 4.73, 12.226], [9.838, 3.474, 7.759], [5.187, 3.053, 10.314], [8.956, 8.503, 7.778], [1.614, 0.132, 10.276], [2.241, 1.313, 13.515], [6.17, 2.342, 9.2], [4.578, 7.365, 8.159], [5.369, 8.294, 5.89], [9.338, 4.465, 5.411], [5.078, 8.746, 11.881], [8.583, 6.984, 5.5], [2.973, 9.179, 6.631], [0.31, 2.486, 10.142], [1.333, 9.26, 6.589], [5.412, 1.902, 7.806], [3.788, 3.814, 12.508], [9.041, 8.372, 6.156], [3.514, 8.996, 11.504], [1.845, 1.586, 6.487], [7.843, 8.076, 14.411], [5.596, 4.886, 7.531], [5.272, 3.364, 11.921], [5.743, 10.15, 9.433], [3.397, 1.702, 6.078], [3.169, 0.924, 12.21], [3.217, 5.222, 8.271], [0.969, 8.95, 8.145], [6.674, 5.241, 5.27], [6.485, 7.683, 23.303], [6.183, 2.843, 19.687], [10.441, 5.944, 23.677], [4.714, 4.436, 14.94], [6.861, 7.849, 16.211], [2.035, 4.142, 19.363], [2.383, 9.441, 23.724], [5.188, 9.432, 23.673], [2.702, 4.185, 21.9], [10.482, 4.196, 21.713], [4.077, 9.426, 20.099], [5.039, 7.402, 15.738], [2.384, 5.935, 23.718], [7.957, 0.686, 21.912], [6.483, 0.684, 23.3], [7.629, 9.437, 23.73], [0.102, 4.085, 19.646], [10.488, 0.687, 21.716], [6.583, 9.966, 15.84], [10.434, 2.448, 23.667], [2.707, 0.686, 21.909], [9.052, 2.72, 20.096], [5.238, 7.677, 21.715], [7.96, 7.69, 21.919], [3.034, 0.453, 19.056], [3.385, 2.451, 17.65], [7.781, 3.522, 14.899], [5.231, 4.182, 21.707], [2.377, 2.44, 23.719], [5.053, 0.396, 18.262], [6.23, 0.924, 19.679], [8.973, 9.349, 20.02], [1.708, 3.462, 17.218], [10.49, 7.702, 21.724], [8.771, 3.656, 12.503], [7.954, 4.192, 21.907], [3.822, 5.934, 22.19], [7.625, 2.437, 23.718], [9.072, 5.94, 22.203], [1.234, 4.189, 23.297], [6.277, 4.182, 16.166], [5.237, 0.679, 21.712], [0.455, 2.398, 18.535], [5.187, 5.928, 23.669], [4.92, 7.589, 19.526], [8.202, 0.769, 14.042], [8.287, 7.582, 19.381], [3.32, 6.782, 16.459], [5.182, 2.435, 23.666], [7.324, 5.904, 15.731], [1.213, 10.384, 19.417], [1.24, 7.69, 23.307], [1.234, 0.689, 23.301], [0.87, 2.326, 15.917], [3.823, 9.436, 22.195], [7.63, 5.933, 23.728], [9.067, 2.441, 22.193], [4.043, 5.86, 20.052], [10.439, 9.448, 23.688], [3.818, 2.436, 22.189], [3.75, 2.15, 20.102], [3.58, 7.746, 18.078], [8.906, 7.042, 17.497], [7.352, 4.437, 19.493], [1.115, 2.319, 13.04], [6.48, 4.184, 23.295], [9.948, 0.671, 19.169], [9.076, 9.44, 22.207], [2.708, 7.688, 21.912], [4.046, 3.967, 19.117], [9.178, 5.698, 19.988], [6.752, 6.315, 19.918], [0.25, 3.726, 11.799], [6.618, 8.222, 18.334], [6.15, 2.218, 16.454], [8.356, 5.518, 13.787], [1.108, 0.505, 16.154], [2.654, 0.006, 17.079], [4.54, 0.803, 16.178], [8.08, 1.158, 16.342], [0.159, 5.761, 13.109], [5.761, 4.692, 18.083], [0.275, 5.075, 17.775], [10.013, 0.194, 17.114], [7.865, 0.813, 18.575], [7.177, 9.738, 13.987], [8.336, 4.386, 17.644], [9.985, 5.473, 15.461], [5.631, 9.689, 13.047], [7.739, 2.424, 13.37], [8.985, 6.826, 10.305], [3.196, 4.989, 17.219]]}, "structure_after_r2SCAN": {"cell_angstrom": [10.5, 10.5, 29.0], "elements": "O Si O O O O O O Si Si O O O Si O O O Si O O Si O O O Si Si O Si Si Si Si O O O O O O Si Si O Si O Si O O O O O Si Si O O O Si O O O Si O O Si O Si O O Si Si O O O O O Hf O O O Hf O O O O O O O O O Hf O Hf O O O O O O O Hf O O O O O Hf O Hf O O O Hf O Hf Hf Hf O O O Hf O Hf Hf O O O Hf Hf O Hf O Hf O O Hf O O O Hf O Hf Hf Hf O Hf O O Dy O O Dy Ga O Dy Dy O O O O O Ga O O O Ga Ga O", "tags": "11000011000111110101000110110001100010001001010111000100100101010110100021211122221122221212212211122111121222221212111121122122212211111212211111111111111111111111", "positions_angstrom": [[1.738, 4.351, 14.035], [0.74, 1.208, 9.34], [7.84, 9.416, 5.738], [8.157, 5.403, 7.527], [1.144, 0.239, 5.985], [3.814, 4.537, 5.725], [5.949, 8.916, 10.499], [6.679, 0.906, 9.794], [5.002, 1.686, 6.26], [2.759, 5.348, 6.688], [5.724, 2.92, 5.514], [5.927, 2.099, 12.652], [4.187, 0.14, 9.667], [3.053, 10.38, 10.83], [7.638, 6.539, 11.528], [5.115, 7.066, 12.174], [7.448, 3.324, 9.036], [0.662, 5.641, 14.316], [1.737, 1.59, 8.107], [1.907, -0.171, 14.425], [8.158, 5.497, 5.9], [0.932, 2.723, 5.787], [3.029, 6.828, 6.106], [9.355, 5.12, 9.82], [8.825, 5.174, 16.742], [9.995, 9.21, 8.79], [9.761, 8.373, 10.178], [3.252, 3.667, 13.968], [6.322, 9.556, 6.304], [4.019, 7.942, 6.722], [8.679, 4.283, 8.578], [5.52, 5.756, 9.958], [1.602, 6.741, 14.988], [1.177, 5.092, 6.587], [6.14, 9.698, 7.922], [0.122, 8.522, 5.742], [3.114, 2.094, 14.391], [4.744, 5.787, 8.584], [5.435, 4.437, 5.969], [9.903, 0.354, 8.84], [6.086, 6.053, 11.42], [5.652, 0.36, 5.644], [0.051, 3.935, 6.365], [6.109, 4.65, 12.231], [9.838, 3.474, 7.759], [5.162, 3.038, 10.255], [8.956, 8.503, 7.778], [1.584, 0.113, 10.234], [2.135, 1.069, 13.421], [6.18, 2.328, 9.186], [4.578, 7.365, 8.159], [5.369, 8.294, 5.89], [9.338, 4.465, 5.411], [4.972, 8.645, 11.819], [8.583, 6.984, 5.5], [2.973, 9.179, 6.631], [0.317, 2.519, 10.093], [1.333, 9.26, 6.589], [5.412, 1.902, 7.806], [3.711, 3.687, 12.394], [9.041, 8.372, 6.156], [3.428, 8.875, 11.356], [1.845, 1.586, 6.487], [7.671, 7.723, 14.29], [5.596, 4.886, 7.531], [5.213, 3.272, 11.868], [5.731, 10.128, 9.435], [3.397, 1.702, 6.078], [3.17, 0.776, 12.173], [3.217, 5.222, 8.271], [0.969, 8.95, 8.145], [6.674, 5.241, 5.27], [6.099, 7.253, 23.099], [5.876, 2.296, 19.579], [10.056, 5.515, 23.472], [4.359, 4.393, 14.902], [6.789, 7.597, 16.178], [1.532, 3.827, 19.115], [1.997, 9.011, 23.519], [4.802, 9.002, 23.468], [2.316, 3.756, 21.695], [10.096, 3.766, 21.509], [3.671, 8.968, 19.883], [5.083, 6.907, 15.67], [1.998, 5.505, 23.513], [7.572, 0.256, 21.708], [6.098, 0.254, 23.095], [7.244, 9.007, 23.525], [-0.382, 3.666, 19.426], [10.103, 0.258, 21.512], [6.508, 9.637, 15.776], [10.048, 2.018, 23.463], [2.322, 0.256, 21.704], [8.672, 2.268, 19.906], [4.853, 7.248, 21.51], [7.574, 7.261, 21.714], [2.676, 0.058, 18.941], [2.946, 2.09, 17.422], [7.592, 3.212, 14.824], [4.845, 3.752, 21.502], [1.992, 2.01, 23.514], [4.708, 0.073, 18.131], [6.032, 0.404, 19.485], [8.562, 8.978, 19.854], [1.209, 3.073, 16.991], [10.104, 7.272, 21.519], [8.701, 3.412, 12.454], [7.568, 3.762, 21.702], [3.436, 5.505, 21.986], [7.239, 2.007, 23.514], [8.686, 5.511, 21.998], [0.848, 3.759, 23.092], [6.035, 3.849, 16.083], [4.851, 0.249, 21.507], [0.101, 1.942, 18.349], [4.801, 5.498, 23.464], [4.541, 7.163, 19.315], [8.052, 0.474, 13.917], [7.908, 7.165, 19.299], [3.228, 6.271, 16.126], [4.797, 2.006, 23.461], [7.392, 5.524, 15.731], [0.877, 9.89, 19.272], [0.854, 7.261, 23.102], [0.849, 0.26, 23.097], [0.424, 1.887, 15.675], [3.438, 9.006, 21.991], [7.244, 5.504, 23.523], [8.682, 2.011, 21.989], [3.614, 5.462, 19.857], [10.054, 9.019, 23.483], [3.432, 2.006, 21.984], [3.254, 1.829, 19.91], [3.369, 7.25, 17.742], [8.584, 6.705, 17.434], [6.876, 3.986, 19.398], [0.892, 1.856, 12.865], [6.094, 3.755, 23.09], [9.649, 0.207, 18.968], [8.69, 9.011, 22.003], [2.323, 7.258, 21.707], [3.504, 3.594, 18.911], [8.733, 5.26, 19.828], [6.316, 5.898, 19.702], [0.222, 3.554, 11.884], [6.304, 7.935, 18.27], [5.83, 1.924, 16.218], [8.187, 5.302, 13.623], [0.838, 0.098, 16.002], [2.324, -0.384, 16.997], [4.139, 0.542, 16.079], [7.905, 0.954, 16.166], [-0.125, 5.73, 12.885], [5.267, 4.229, 17.932], [-0.334, 4.529, 17.5], [9.734, -0.264, 16.906], [7.595, 0.424, 18.3], [7.044, 9.428, 13.938], [7.797, 3.967, 17.528], [9.808, 5.291, 15.248], [5.46, 9.529, 13.05], [7.653, 2.155, 13.277], [9.032, 6.787, 10.4], [2.644, 4.593, 16.94]]}, "notes_on_the_results": {"known_limit": "Where our DFT code holds a lanthanide's 4f shell in the core, it uses pslibrary's PAW files with an added f projector. That projector was set by agreement with VASP, so a repeat in VASP isn't wholly independent. "}, "run_times": ["melt and quench of 2 cells with the learned potential PET-MAD, 64 runs (164 atoms): 2,379 to 7,115 s each on 4 vCPUs (AMD EPYC, Intel Xeon).", "r²SCAN relaxation in our DFT code, 128 runs (164 atoms): 133 to 1,207 s each on 16 vCPUs (AMD EPYC, Intel Xeon).", "HSE06 single point in our DFT code, 4 runs (164 atoms): 446 to 975 s each on 16 vCPUs (AMD EPYC, Intel Xeon)."]}